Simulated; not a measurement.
{"formula": "Hf2Ni2SnGe", "space_group": "Pm", "property": "orbital make-up of the electronic states", "method": {"name": "r²SCAN, with Löwdin's projections of the states", "program": "our DFT code", "known_error": "In our tests on 61 crystals, our DFT code and VASP agreed within 0.05 eV on a centre and 1 point on a share nine times in ten, but another choice of orbitals often changes a share by 10 to 60% of itself, and typically moves a centre by 0.1 eV, or by 0.3 for an early metal's d and 0.7 for a metal's p."}, "notes": ["Our DFT code projects the states on free atoms' orbitals, made orthogonal by Löwdin's method, and our own script averages over energy, so counts and shares are approximate.", "A shell's centre is the mean energy of the middle 80% of its filled states, over all its element's atoms, and its marks are the means around their 10% and 90% points. Its count includes its share of the bonds, so a formally empty shell has one too.", "Energies are from the valence-band top, and states are counted down to −12 eV, or −17 for Hf 5d, Sn 5s, Sn 5p, Ge 4s and Ge 4p. A shell may have gaps between its marks, so its centre is a mean and needn't be a level. Weight in a distant band can pull a mark far out, and the centre too.", "The shares of the highest filled and the lowest empty state are means over any states that are degenerate with them. Those within 0.3 eV can differ, since a flatter band nearby can outweigh that state.", "The rest of the states lies in shells that aren't named, such as most elements' outer s, or in no orbital, as between the atoms. Most metals' empty p shells aren't projected on, so their neighbours' counts and shares take in part of that weight.", "These states are calculated without spin–orbit coupling, which would split Hf 5d and Sn 5p.", "The remaining notes are on the crystal's structure and ground state.", "In an intermetallic compound, boride, carbide or silicide of a transition metal, the gap in r²SCAN can be too wide as well as too narrow."], "structure": {"cell": {"a": 10.309, "b": 4.207, "c": 10.317, "beta": 109.49}, "sites": [["Hf", "1a", 0, 0, 0], ["Hf", "1a", 0.2421, 0, 0.7527], ["Hf", "1a", 0.494, 0, 0.4863], ["Hf", "1a", 0.7485, 0, 0.2466], ["Hf", "1b", 0.1211, 0.5, 0.3629], ["Hf", "1b", 0.3672, 0.5, 0.1234], ["Hf", "1b", 0.6274, 0.5, 0.8778], ["Hf", "1b", 0.8692, 0.5, 0.6207], ["Ni", "1a", 0.2424, 0, 0.9993], ["Ni", "1a", 0.4966, 0, 0.747], ["Ni", "1a", 0.7408, 0, 0.4903], ["Ni", "1a", 0.9975, 0, 0.2419], ["Ni", "1b", 0.1199, 0.5, 0.6268], ["Ni", "1b", 0.3695, 0.5, 0.3649], ["Ni", "1b", 0.6267, 0.5, 0.1282], ["Ni", "1b", 0.878, 0.5, 0.8774], ["Sn", "1a", 0.4964, 0, 0.9986], ["Sn", "1a", 0.746, 0, 0.7461], ["Sn", "1a", 0.9976, 0, 0.4959], ["Sn", "1b", 0.371, 0.5, 0.6218], ["Ge", "1a", 0.2453, 0, 0.2444], ["Ge", "1b", 0.1194, 0.5, 0.873], ["Ge", "1b", 0.6214, 0.5, 0.369], ["Ge", "1b", 0.8728, 0.5, 0.1216]], "relaxed_in": "r²SCAN", "starting_structure": "a calculated one from the Open Quantum Materials Database"}, "values": {"filled_shells": {"Hf 5d": {"electrons_per_atom": 3.1, "centre_eV": -2.29, "lower_mark_eV": -6.2, "upper_mark_eV": -0.5}, "Ni 3d": {"electrons_per_atom": 8.8, "centre_eV": -2.24, "lower_mark_eV": -3.3, "upper_mark_eV": -1.2}, "Sn 5s": {"electrons_per_atom": 1.3, "centre_eV": -7.92, "lower_mark_eV": -9.1, "upper_mark_eV": -4.2}, "Sn 5p": {"electrons_per_atom": 3.1, "centre_eV": -2.76, "lower_mark_eV": -5.0, "upper_mark_eV": -0.7}, "Ge 4s": {"electrons_per_atom": 1.4, "centre_eV": -8.86, "lower_mark_eV": -9.9, "upper_mark_eV": -5.4}, "Ge 4p": {"electrons_per_atom": 3.2, "centre_eV": -2.85, "lower_mark_eV": -5.0, "upper_mark_eV": -0.8}}, "shares_within_0.3_eV_of_the_valence_band_top_percent": {"Hf 5d": 73, "Sn 5p": 10, "Ni 3d": 6, "Ge 4p": 5, "the rest": 6}, "shares_within_0.3_eV_of_the_conduction_band_bottom_percent": {"Hf 5d": 44, "Ni 3d": 37, "Ge 4p": 8, "Sn 5p": 8, "the rest": 3}, "shares_of_the_highest_filled_state_percent": {"Hf 5d": 85, "Sn 5p": 6, "Ni 3d": 2, "Ge 4p": 1, "the rest": 6}, "shares_of_the_lowest_empty_state_percent": {"Ni 3d": 43, "Hf 5d": 42, "Ge 4p": 7, "Sn 5p": 7, "the rest": 2}}, "ground_state": {"method": "r²SCAN", "program": "our DFT code", "energy_above_hull_meV_per_atom": 20, "magnetic_order": "none"}, "run_times": {"this_property": ["Our DFT code, r²SCAN single point with density of states (24 atoms, 63 k-points, 468-point k-mesh for the density of states): 3.0 min on 16 vCPUs (AMD EPYC)."]}}